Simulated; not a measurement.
{"material": "amorphous SiO₂/largely crystalline HfO₂ with an oxide layer of 75% Cs and 25% Pb", "family": "dipole layers between amorphous silica and largely crystalline hafnia", "design": {"dopant": "Cs", "codopant": "Pb", "share": 25}, "added_cations_1e14_per_cm2": {"Cs": 5.44, "Pb": 1.81}, "method": "Learned potentials made this structure. NEP89 quenched the two films, and PET-MAD relaxed them, and then, with every mass set to 25 u, melted the middle of the stack at 5000 K, held it at 3200 K for 4.5 ps, cooled it to 1400 K in 9 ps and then to 100 K, and relaxed it. r²SCAN at 500 eV (PAW, Γ point, dipole correction) then relaxed it for up to 12 steps, towards 0.12 eV/Å. Atoms tagged 0 stayed where the potentials put them, and those tagged 2 moved as one body. The undoped stacks' and crystalline oxides' values were calculated beforehand in the DFT code, with the same PAW files. A threshold shift is the vacuum step of a blank, which is the same stack with a layer of HfO₂, less this stack's.", "check_against_measurements": "This method missed its check: for six elements, differences between mean shifts were 0.32 V off, where 0.25 was allowed and predicting no change gives 0.44. That supports a large change's direction, and not its size. The other quantities are unchecked. No measured shift was compared for Cs. No measured shift was compared for Pb.", "limits": "There is no silicon channel, gate metal or fixed charge, and the layer was put at the interface by hand. The potentials have no explicit long-range electrostatics. PET-MAD's energies favour large dipoles more than r²SCAN's do, so it probably exaggerates differences between layers. The slab's free faces can set its gap. The melt's height is fixed by an assumed volume for each oxide, which the added thickness mostly repeats.", "note": "This is one small glass. Its step scatters from glass to glass by 0.6 to 1.2 V, depending on the layer, so only the mean of many is a prediction. A state's shares are as the DFT code divides it among the atoms, and another division would give other shares.", "zero_of_the_shifts": "The blank only adds HfO₂ to HfO₂, which should shift nothing, yet its vacuum step lies 0.26 ± 0.05 V from that of the stack with no layer, for an unknown cause. So the zero of these shifts is unsure by about that much, and those from the blank were mostly more negative than the measured ones.", "threshold_shift_of_all_cells_V": {"mean": -2.036, "standard_error": 0.105, "cells": 127, "mean_from_the_stack_with_no_layer": -1.767}, "r2SCAN": {"vacuum_step_hafnia_less_silica_eV": 1.53, "slab_gap_eV": 2.182, "highest_filled_state_shares": {"Si": 0.0, "O": 0.81, "Hf": 0.04, "Cs": 0.02, "Pb": 0.13}, "lowest_empty_state_shares": {"Si": 0.26, "O": 0.7, "Hf": 0.0, "Cs": 0.04, "Pb": 0.0}, "threshold_shift_V": -2.923, "largest_force_left_eV_per_angstrom": 0.39, "dopants": {"Cs": {"effective_coordination_number": 5.03, "oxygen_bond_angstrom": 2.93, "share_of_its_oxygens_on_Si": 0.48, "share_of_its_oxygens_on_Hf": 0.52}, "Pb": {"effective_coordination_number": 3.98, "oxygen_bond_angstrom": 2.318, "share_of_its_oxygens_on_Si": 0.1, "share_of_its_oxygens_on_Hf": 0.9}}, "Si_O_Si_bridges": 47, "oxygens_on_one_Si": 2, "O_O_bonds": 0}, "structure_from_the_learned_potentials": {"cell_angstrom": [10.5, 10.5, 30.0], "elements": "Si O O O O O O O O O Si Si O Si O O O O O Si O O Si Si Si O O Si O O O O O Si Si Si Si O O O Si O Si O O Si O Si O O O O O O O Si Si O O Si O Si Si O O Si O O O O O Si Hf Hf O Hf Hf O O O Hf O Hf O O O O O O O O O O O Hf Hf O O O O O O O O O O O Hf O O O Hf O Hf Hf O Hf O O Hf O Hf Hf O O Hf O O Hf O O Hf Hf O Hf O O O Hf O Hf O O Hf Cs Cs Cs Pb Cs Cs Cs O O Pb O O O", "tags": "0100100000001111101000011001101000111101010101101010101100100110000111101112121222122222222111221122211212211212121112121222111221112121111212211111111111111", "positions_angstrom": [[1.001, 0.464, 6.132], [10.369, 1.195, 9.948], [0.733, 9.462, 5.506], [10.414, 1.648, 5.791], [1.25, 8.975, 14.268], [9.079, 9.995, 8.469], [3.467, 5.588, 7.344], [7.79, 6.24, 5.144], [2.524, 7.428, 5.519], [0.857, 7.606, 7.457], [3.625, 1.691, 6.596], [9.263, 5.832, 5.727], [9.17, 1.899, 12.204], [4.236, 9.693, 11.659], [6.327, 2.049, 12.24], [7.635, 4.105, 12.082], [7.24, 6.634, 11.549], [1.061, 4.887, 7.694], [0.743, 9.208, 9.915], [0.24, 6.236, 8.087], [2.949, 3.075, 7.082], [9.174, 3.035, 7.824], [0.988, 7.881, 5.855], [8.148, 5.333, 11.178], [2.325, 3.752, 11.123], [4.939, 6.402, 5.196], [7.831, 2.153, 5.766], [0.118, 1.405, 11.508], [0.248, 6.33, 9.697], [4.55, 7.909, 7.276], [4.899, 1.917, 10.01], [6.599, 3.22, 7.824], [0.977, 0.293, 7.738], [2.572, 4.368, 7.957], [7.776, 2.543, 11.656], [0.103, 10.318, 9.049], [0.491, 6.271, 11.301], [7.419, 9.036, 10.343], [10.41, 6.859, 5.134], [5.39, 8.539, 11.966], [3.802, 6.824, 6.311], [7.759, 2.362, 10.051], [9.294, 2.764, 6.2], [8.08, 4.841, 9.616], [5.089, 1.95, 5.928], [6.443, 7.875, 10.89], [2.695, 4.023, 9.553], [7.906, 3.385, 8.801], [0.637, 0.097, 12.308], [3.947, 0.714, 7.829], [4.27, 0.674, 12.319], [9.305, 6.053, 7.351], [1.228, 2.645, 11.55], [6.349, 5.993, 7.306], [1.756, 5.229, 11.648], [4.812, 2.047, 11.621], [7.565, 9.588, 8.8], [6.233, 4.165, 5.369], [2.858, 9.049, 12.129], [6.339, 5.727, 5.699], [6.504, 0.295, 8.574], [4.978, 0.601, 9.053], [1.291, 9.129, 12.693], [2.498, 0.951, 5.684], [7.126, 8.416, 7.781], [6.422, 2.822, 6.237], [9.533, 4.225, 5.474], [9.613, 5.613, 11.821], [5.673, 7.21, 9.611], [3.763, 3.306, 11.876], [4.449, 9.907, 10.047], [5.906, 7.376, 8.011], [1.926, 2.939, 20.697], [8.836, 2.638, 20.723], [5.19, 1.513, 19.163], [8.81, 7.0, 24.437], [5.367, 8.07, 20.664], [1.806, 8.254, 22.853], [3.59, 9.471, 21.267], [1.809, 0.28, 23.047], [3.559, 9.666, 23.336], [5.308, 8.254, 22.855], [6.944, 0.267, 19.292], [0.062, 5.85, 24.86], [3.559, 3.044, 24.808], [8.809, 5.528, 23.051], [0.059, 8.29, 24.809], [5.307, 3.004, 22.851], [7.055, 3.042, 24.807], [7.058, 8.293, 24.812], [3.56, 0.603, 24.861], [1.363, 2.054, 15.886], [0.373, 6.931, 20.302], [7.02, 1.701, 20.889], [3.559, 4.415, 23.336], [0.059, 9.665, 23.339], [0.03, 10.331, 17.338], [8.723, 6.549, 19.11], [0.06, 3.042, 24.806], [7.058, 0.603, 24.866], [1.809, 3.005, 22.851], [7.06, 9.381, 21.144], [0.003, 4.167, 21.142], [3.56, 5.853, 24.864], [3.51, 7.063, 20.48], [8.808, 8.255, 22.855], [5.311, 0.279, 23.047], [10.371, 0.012, 19.31], [5.481, 4.23, 19.125], [5.308, 5.529, 23.048], [10.488, 9.356, 21.178], [7.058, 9.665, 23.341], [6.953, 0.306, 17.37], [1.81, 7.0, 24.435], [7.072, 5.44, 19.692], [8.644, 4.018, 19.253], [5.275, 2.897, 20.708], [8.808, 0.278, 23.052], [2.355, 1.863, 18.709], [5.31, 1.75, 24.435], [7.098, 6.856, 21.141], [8.809, 1.751, 24.436], [5.308, 7.0, 24.437], [7.057, 5.854, 24.861], [8.799, 1.318, 19.161], [3.587, 0.312, 19.642], [3.504, 1.636, 21.098], [0.06, 0.603, 24.862], [1.81, 1.752, 24.434], [8.716, 9.287, 19.206], [1.883, 9.589, 19.293], [1.885, 8.188, 20.773], [7.057, 4.416, 23.336], [0.269, 1.648, 20.617], [0.06, 4.416, 23.336], [3.599, 4.136, 21.234], [7.014, 4.167, 21.269], [0.132, 4.636, 17.339], [8.801, 8.0, 20.701], [1.812, 5.53, 23.044], [1.753, 3.388, 17.288], [3.555, 8.294, 24.806], [8.808, 3.004, 22.852], [10.335, 5.198, 19.302], [7.564, 8.258, 16.776], [2.829, 7.617, 9.593], [5.123, 2.108, 16.372], [3.842, 5.769, 18.555], [0.138, 6.423, 15.171], [3.896, 5.86, 14.077], [8.899, 2.118, 16.377], [5.164, 9.499, 19.247], [5.831, 6.901, 18.972], [1.841, 10.447, 16.247], [1.772, 4.36, 19.234], [3.118, 4.418, 16.423], [0.731, 7.637, 12.109]]}, "structure_after_r2SCAN": {"cell_angstrom": [10.5, 10.5, 30.0], "elements": "Si O O O O O O O O O Si Si O Si O O O O O Si O O Si Si Si O O Si O O O O O Si Si Si Si O O O Si O Si O O Si O Si O O O O O O O Si Si O O Si O Si Si O O Si O O O O O Si Hf Hf O Hf Hf O O O Hf O Hf O O O O O O O O O O O Hf Hf O O O O O O O O O O O Hf O O O Hf O Hf Hf O Hf O O Hf O Hf Hf O O Hf O O Hf O O Hf Hf O Hf O O O Hf O Hf O O Hf Cs Cs Cs Pb Cs Cs Cs O O Pb O O O", "tags": "0100100000001111101000011001101000111101010101101010101100100110000111101112121222122222222111221122211212211212121112121222111221112121111212211111111111111", "positions_angstrom": [[1.001, 0.464, 6.132], [10.357, 1.215, 9.927], [0.733, 9.462, 5.506], [10.414, 1.648, 5.791], [1.224, 8.936, 14.161], [9.079, 9.995, 8.469], [3.467, 5.588, 7.344], [7.79, 6.24, 5.144], [2.524, 7.428, 5.519], [0.857, 7.606, 7.457], [3.625, 1.691, 6.596], [9.263, 5.832, 5.727], [9.169, 1.924, 12.173], [4.219, 9.697, 11.642], [6.333, 2.003, 12.222], [7.586, 4.095, 12.064], [7.253, 6.648, 11.528], [1.061, 4.887, 7.694], [0.798, 9.242, 9.875], [0.24, 6.236, 8.087], [2.949, 3.075, 7.082], [9.174, 3.035, 7.824], [0.988, 7.881, 5.855], [8.119, 5.318, 11.177], [2.343, 3.753, 11.122], [4.939, 6.402, 5.196], [7.831, 2.153, 5.766], [0.12, 1.437, 11.493], [0.227, 6.34, 9.678], [4.55, 7.909, 7.276], [4.902, 1.915, 10.0], [6.599, 3.22, 7.824], [0.977, 0.293, 7.738], [2.572, 4.368, 7.957], [7.763, 2.54, 11.644], [0.092, 10.346, 9.052], [0.469, 6.234, 11.291], [7.418, 9.038, 10.333], [10.41, 6.859, 5.134], [5.385, 8.555, 11.954], [3.802, 6.824, 6.311], [7.76, 2.357, 10.034], [9.294, 2.764, 6.2], [8.055, 4.84, 9.598], [5.089, 1.95, 5.928], [6.439, 7.882, 10.897], [2.71, 4.028, 9.536], [7.906, 3.385, 8.801], [0.603, 0.099, 12.24], [3.947, 0.714, 7.829], [4.245, 0.677, 12.288], [9.305, 6.053, 7.351], [1.247, 2.643, 11.508], [6.349, 5.993, 7.306], [1.754, 5.222, 11.599], [4.813, 2.05, 11.62], [7.565, 9.588, 8.8], [6.233, 4.165, 5.369], [2.831, 9.054, 12.051], [6.339, 5.727, 5.699], [6.504, 0.295, 8.574], [4.977, 0.597, 9.062], [1.249, 9.125, 12.605], [2.498, 0.951, 5.684], [7.126, 8.416, 7.781], [6.422, 2.822, 6.237], [9.533, 4.225, 5.474], [9.602, 5.548, 11.759], [5.674, 7.214, 9.604], [3.782, 3.32, 11.841], [4.444, 9.891, 10.022], [5.906, 7.376, 8.011], [2.052, 2.934, 20.251], [8.996, 2.751, 20.172], [5.429, 1.535, 18.63], [8.983, 7.09, 23.902], [5.508, 8.133, 20.148], [1.979, 8.344, 22.317], [3.804, 9.59, 20.698], [1.982, 0.37, 22.512], [3.732, 9.756, 22.801], [5.482, 8.344, 22.319], [7.179, 0.325, 18.69], [0.235, 5.94, 24.325], [3.732, 3.134, 24.272], [8.982, 5.618, 22.516], [0.232, 8.38, 24.274], [5.48, 3.094, 22.316], [7.228, 3.132, 24.271], [7.231, 8.383, 24.277], [3.733, 0.693, 24.326], [1.483, 2.161, 15.189], [1.02, 6.916, 19.286], [7.232, 1.752, 20.342], [3.732, 4.505, 22.801], [0.232, 9.755, 22.804], [0.331, 10.509, 16.838], [8.96, 6.638, 18.781], [0.232, 3.132, 24.27], [7.231, 0.693, 24.33], [1.982, 3.095, 22.316], [7.26, 9.48, 20.552], [0.17, 4.255, 20.616], [3.733, 5.943, 24.328], [3.758, 7.124, 20.194], [8.981, 8.345, 22.319], [5.484, 0.369, 22.512], [10.554, 0.072, 18.784], [5.746, 4.217, 18.614], [5.481, 5.619, 22.512], [10.652, 9.298, 20.608], [7.231, 9.755, 22.806], [7.115, 0.318, 16.765], [1.983, 7.09, 23.899], [7.265, 5.517, 19.198], [8.812, 4.085, 18.665], [5.494, 2.915, 20.173], [8.981, 0.368, 22.516], [2.62, 1.741, 17.878], [5.482, 1.84, 23.899], [7.2, 6.94, 20.663], [8.982, 1.841, 23.901], [5.481, 7.09, 23.902], [7.23, 5.944, 24.326], [9.001, 1.394, 18.606], [3.785, 0.368, 19.02], [3.663, 1.719, 20.468], [0.232, 0.693, 24.326], [1.983, 1.842, 23.899], [8.915, 9.346, 18.584], [2.068, 9.65, 18.747], [2.089, 8.265, 20.23], [7.23, 4.506, 22.801], [0.452, 1.662, 20.113], [0.233, 4.506, 22.8], [3.758, 4.233, 20.619], [7.235, 4.221, 20.739], [0.402, 4.882, 16.722], [8.827, 8.17, 20.201], [1.985, 5.62, 22.509], [1.885, 3.431, 16.671], [3.728, 8.384, 24.271], [8.981, 3.094, 22.317], [10.573, 5.237, 18.692], [5.884, 8.452, 16.099], [2.839, 7.555, 9.64], [5.562, 2.648, 16.022], [3.873, 5.609, 18.472], [-0.767, 7.894, 16.147], [2.913, 6.445, 14.366], [9.108, 2.13, 15.721], [5.352, 9.516, 18.636], [5.933, 6.9, 18.485], [2.202, 10.726, 15.851], [1.834, 4.105, 18.653], [3.368, 4.373, 16.027], [0.703, 7.642, 11.996]]}, "run_times": ["melt and quench of 2 cells with the learned potential PET-MAD, 64 runs (157 atoms): 2,016 to 4,639 s each on 4 vCPUs (AMD EPYC, Intel Xeon).", "r²SCAN relaxation, 127 runs (157 atoms): 111 to 1,214 s each on 16 vCPUs (AMD EPYC, Intel Xeon).", "HSE06 single point, 4 runs (157 atoms): 427 to 659 s each on 16 vCPUs (AMD EPYC)."]}